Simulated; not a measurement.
{"material": "amorphous As₃₂Sn₁₃Se₅₅", "family": "selector and phase-change alloys", "design": {"base": "Se", "second": "Sn", "second_percent": 13, "third": "As", "third_percent": 32, "fourth": null, "fourth_percent": 0}, "nominal_atomic_percent": {"As": 32.0, "Se": 55.0, "Sn": 13.0}, "method": "One cell of this glass, which learned potentials quenched from the melt and DFT then relaxed. One cell's values scatter about the glass's. The melts were cooled under a load, which was chosen to bring six trial glasses near their measured densities. So fast a quench leaves more disorder than a real glass has, and the composition may really crystallise or unmix. VASP then calculated the cells in r²SCAN+rVV10 at one k-point, without spin. A cell counts as relaxed if no force is over 0.15 eV/Å. A learned potential proposes how the ions follow a strain or a field, and directions in which it slides are pinned. That can leave one cell's modulus a fifth too high. The moduli are Voigt's averages, an upper bound. Neighbours are counted within 0.4 Å of the sum of their covalent radii but not across four-membered rings, and their means are over the atoms. The mean bond length averages each kind of bond's median. The formation energy is from the elements' crystals and molecules, whose runs had their own cutoff and k-meshes, with no correction. The electrons' responses are plain r²SCAN's. The spectrum is of independent electrons on a finer mesh, with the empty bands raised by HSE06's shift. Tauc's line is fitted where α is 100,000 to 400,000 per cm. The index is at 1550 nm, from that spectrum alone. The index leaves out the defects' absorption, below the Tauc gap or under 0.25 eV in r²SCAN. A nearly gapless cell's index can be a fifth from the others'.", "check_against_measurements": {"summary": "Against measurements on chalcogenide films and glasses, this method's mean error, and its root-mean-square error in a change, were: density 3% low and 4% (32 cases, and 1 with no value); Young's modulus 14% low and 20% (32 cases); index 7% high and 11% (18 cases); dielectric constant κ 4% high and 24% (8 cases, and 2 with no value); Tauc gap 22% low and 29% (27 cases). Over amorphous materials of all sorts, they were 1% high and 2% for 50 bond lengths, and 1% high and 13% for 53 coordination numbers. Between like materials the Tauc gap did no better than predicting no change. There were too few cases to judge dielectric constant κ. No formation energy or thermal conductivity was compared.", "properties": {"density": {"bar": "met", "least_change_taken_as_resolved": "10%"}, "Young's modulus": {"bar": "missed, with an error in a change of 20%, against a bar of 13% and 44% for predicting no change", "least_change_taken_as_resolved": "22%"}, "refractive index": {"bar": "missed, with an error in a change of 11%, against a bar of 3.5% and 22% for predicting no change", "least_change_taken_as_resolved": "13%"}, "mean bond length": {"bar": "missed, with an error in a change of 2.7% among films, against a bar of 2% and 22% for predicting no change", "least_change_taken_as_resolved": "4%"}, "mean coordination number": {"bar": "missed, with an error in a change of 13% (15% among films), against a bar of 10% and 69% for predicting no change", "least_change_taken_as_resolved": "17%"}}, "failed": {"Tauc gap, between like materials": "an error in a change of 29%, against a bar of 9% and 24% for predicting no change"}}, "atoms_in_the_cell": {"As": 32, "Se": 55, "Sn": 13}, "density_g_per_cm3": 4.737, "youngs_modulus_gpa": 18.774, "mean_coordination": 2.64, "mean_bond_length_angstrom": 2.539, "formation_energy_ev_per_atom": -0.125, "bulk_modulus_gpa": 14.539, "shear_modulus_gpa": 7.307, "failures": [], "structure_from_the_learned_potential": {"cubic_cell_side_angstrom": 14.287, "positions_angstrom": {"As": [[9.969, 11.372, 6.175], [1.163, 13.294, 3.826], [0.005, 7.508, 7.293], [5.01, 10.635, 10.524], [2.841, 11.405, 11.476], [4.88, 3.145, 6.766], [11.437, 6.326, 4.615], [11.239, 3.148, 3.414], [6.217, 1.324, 2.113], [3.897, 13.824, 8.938], [1.273, 5.891, 0.488], [6.142, 2.253, 9.928], [3.006, 11.642, 8.025], [11.169, 5.34, 11.984], [3.389, 5.845, 1.833], [4.782, 9.753, 2.147], [2.113, 2.49, 0.408], [7.6, 0.087, 0.445], [6.873, 6.595, 1.14], [3.267, 6.16, 7.012], [8.207, 10.588, 9.984], [11.912, 0.142, 7.605], [11.479, 2.522, 9.956], [13.229, 2.314, 11.748], [11.963, 10.932, 0.804], [8.271, 7.821, 6.035], [5.855, 0.233, 12.939], [11.727, 3.321, 13.444], [1.056, 12.975, 7.303], [4.28, 13.999, 1.859], [0.283, 5.927, 5.336], [5.855, 12.523, 3.12]], "Se": [[0.089, 9.642, 6.308], [0.646, 12.927, 1.469], [8.724, 5.447, 14.222], [7.178, 12.129, 1.153], [3.22, 3.552, 2.315], [1.502, 7.111, 3.712], [6.827, 1.895, 7.634], [2.937, 13.799, 11.152], [10.924, 0.113, 1.661], [1.95, 7.243, 8.686], [7.106, 8.662, 0.032], [3.378, 11.294, 13.781], [1.738, 4.38, 6.435], [14.227, 12.562, 9.375], [10.474, 0.324, 9.488], [7.592, 12.371, 8.427], [10.209, 0.741, 5.854], [9.588, 7.633, 10.7], [8.536, 6.011, 7.571], [7.237, 0.361, 10.928], [2.608, 10.408, 2.938], [5.553, 2.607, 13.324], [10.292, 11.535, 10.599], [13.139, 8.88, 9.979], [9.032, 6.528, 4.071], [12.313, 7.012, 13.282], [9.89, 1.885, 12.752], [14.21, 2.66, 1.39], [13.91, 0.715, 4.583], [13.036, 14.285, 12.441], [1.74, 7.741, 13.35], [5.633, 4.306, 4.896], [11.408, 4.168, 5.679], [2.197, 0.773, 7.761], [5.391, 8.149, 3.736], [8.984, 3.157, 2.852], [12.841, 8.976, 1.98], [8.016, 10.879, 4.761], [11.612, 11.365, 4.381], [3.009, 0.574, 3.718], [7.071, 0.118, 4.005], [4.956, 5.842, 14.106], [13.257, 10.858, 13.033], [9.956, 10.048, 14.079], [1.974, 4.29, 13.125], [4.439, 8.435, 11.229], [10.235, 9.068, 6.889], [5.605, 8.6, 7.591], [6.851, 11.263, 11.939], [12.935, 5.172, 10.391], [4.271, 12.06, 6.01], [7.798, 4.031, 10.281], [4.67, 4.951, 8.556], [13.042, 2.184, 8.134], [12.147, 5.338, 2.541]], "Sn": [[10.655, 7.569, 1.059], [0.941, 9.946, 0.543], [11.256, 9.342, 11.799], [6.835, 6.945, 9.511], [4.409, 8.618, 13.863], [11.634, 13.898, 4.074], [7.921, 3.516, 12.793], [12.61, 10.803, 8.174], [11.517, 6.948, 8.805], [6.401, 10.849, 6.773], [3.073, 8.846, 5.163], [8.335, 3.955, 5.416], [13.26, 0.404, 0.654]]}}, "structure_relaxed_by_dft": {"cubic_cell_side_angstrom": 14.267, "positions_angstrom": {"As": [[9.816, 11.289, 6.047], [1.214, 13.294, 3.876], [0.021, 7.545, 7.364], [5.085, 10.632, 10.569], [2.856, 11.354, 11.482], [4.877, 3.032, 6.718], [11.428, 6.248, 4.623], [11.167, 3.176, 3.127], [6.251, 1.353, 2.155], [3.827, 13.798, 8.856], [1.215, 5.93, 0.56], [6.1, 2.157, 9.857], [2.956, 11.573, 8.061], [11.209, 5.311, 12.031], [3.316, 5.931, 1.925], [4.858, 9.634, 2.251], [2.132, 2.542, 0.469], [7.626, 0.082, 0.464], [6.934, 6.365, 1.259], [3.295, 6.152, 7.003], [8.217, 10.626, 9.861], [11.858, 0.254, 7.608], [11.406, 2.623, 9.996], [13.224, 2.396, 11.764], [12.188, 11.103, 0.714], [8.229, 7.776, 6.036], [5.845, 0.25, 12.978], [11.748, 3.337, 13.531], [0.925, 12.822, 7.334], [4.292, 14.056, 1.828], [0.191, 5.861, 5.453], [5.805, 12.518, 3.103]], "Se": [[0.114, 9.642, 6.289], [0.616, 12.92, 1.544], [8.459, 5.901, 13.66], [7.193, 12.094, 1.171], [3.208, 3.629, 2.393], [1.232, 7.097, 3.727], [6.874, 1.864, 7.568], [2.948, 13.737, 11.139], [10.899, 0.102, 1.639], [1.989, 7.214, 8.71], [7.258, 8.643, 0.687], [3.299, 11.319, 13.825], [1.765, 4.358, 6.426], [14.097, 12.532, 9.438], [10.359, 0.439, 9.438], [7.495, 12.382, 8.305], [10.193, 0.786, 5.768], [9.525, 7.581, 10.493], [8.564, 5.894, 7.514], [7.228, 0.328, 10.956], [2.524, 10.349, 2.853], [5.564, 2.641, 13.36], [10.372, 11.517, 10.491], [13.103, 8.845, 9.947], [9.022, 6.511, 4.057], [12.31, 7.103, 13.24], [9.893, 1.942, 12.772], [0.027, 2.661, 1.608], [13.858, 0.655, 4.643], [13.131, 0.063, 12.486], [1.853, 7.808, 13.448], [5.587, 4.228, 4.845], [11.375, 3.997, 5.479], [2.053, 0.68, 7.688], [5.218, 7.95, 3.795], [8.91, 3.285, 2.56], [13.175, 9.174, 1.928], [7.886, 10.667, 4.677], [11.461, 11.264, 4.255], [3.034, 0.65, 3.706], [7.078, 0.074, 4.035], [4.926, 5.868, 14.187], [13.642, 10.955, 13.061], [10.181, 10.208, 13.944], [1.924, 4.334, 13.169], [4.723, 8.417, 11.345], [10.22, 9.009, 6.839], [5.51, 8.583, 7.695], [6.996, 11.278, 11.903], [12.964, 5.134, 10.404], [4.115, 11.9, 5.941], [7.768, 3.904, 10.217], [4.632, 4.806, 8.539], [12.965, 2.318, 8.153], [12.141, 5.43, 2.464]], "Sn": [[10.748, 7.731, 1.099], [1.113, 9.957, 0.525], [11.14, 9.202, 11.65], [6.758, 6.654, 9.418], [4.58, 8.594, 13.963], [11.597, 13.819, 4.043], [7.919, 3.552, 12.782], [12.427, 10.843, 8.203], [11.529, 6.855, 8.728], [6.293, 10.758, 6.713], [2.826, 8.761, 5.198], [8.31, 3.9, 5.249], [13.26, 0.494, 0.715]]}}, "run_times": ["melt and quench on a learned NEP in LAMMPS, and an anneal on PET-MAD-S 1.6, 6 runs (100 atoms): 1,140 to 1,519 s each on 4 vCPUs (AMD EPYC).", "r²SCAN+rVV10 relaxation in VASP, 6 runs (100 atoms): 601 to 1,956 s each on 16 vCPUs (AMD EPYC, Intel Xeon).", "r²SCAN response to a field in VASP, with no result: 88 s on 16 vCPUs (Intel Xeon).", "r²SCAN+rVV10 elastic constants in VASP, 6 runs (100 atoms): 557 to 1,254 s each on 16 vCPUs (AMD EPYC, Intel Xeon).", "HSE06 levels in VASP, 4 runs (100 atoms): 296 to 360 s each on 16 vCPUs (AMD EPYC).", "r²SCAN optical spectrum in VASP, 4 runs (100 atoms): 447 to 640 s each on 16 vCPUs (AMD EPYC, Intel Xeon).", "r²SCAN response to a field in VASP, 3 runs (100 atoms): 1,189 to 1,711 s each on 16 vCPUs (AMD EPYC, Intel Xeon).", "r²SCAN+rVV10 force constants in VASP, 3 runs (100 atoms): 517 to 718 s each on 16 vCPUs (AMD EPYC, Intel Xeon)."]}